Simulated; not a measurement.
{"formula": "KNp2S4", "space_group": "P2/m", "property": "orbital make-up of the electronic states", "method": {"name": "r²SCAN+rVV10, with Löwdin's projections of the states", "program": "our DFT code", "known_error": "In our tests on 61 crystals, our DFT code and VASP agreed within 0.05 eV on a centre and 1 point on a share nine times in ten, but another choice of orbitals often changes a share by 10 to 60% of itself, and typically moves a centre by 0.1 eV, or by 0.3 for an early metal's d and 0.7 for a metal's p."}, "notes": ["Our DFT code projects the states on free atoms' orbitals, made orthogonal by Löwdin's method, and our own script averages over energy, so counts and shares are approximate.", "A shell's centre is the mean energy of the middle 80% of its filled states, over all its element's atoms, and its marks are the means around their 10% and 90% points. Its count includes its share of the bonds, so a formally empty shell has one too.", "Energies are from the Fermi level, and states are counted down to −12 eV, or −17 for K 3p, Np 6d and S 3p. A shell may have gaps between its marks, so its centre is a mean and needn't be a level. Weight in a distant band can pull a mark far out, and the centre too.", "In reality the 5f states of Np are much changed by spin–orbit coupling and by correlation, which are left out, so their figures are only a rough guide.", "Densities of states are of both spins, and are converged to about 5%, except beside narrow peaks and in dips. Those at the Fermi level are averaged over about 0.1 eV, so beside a steep edge they take in its tail.", "The empty d shell of K isn't projected on, though those of Ca, Sr and Ba are. So the other atoms' figures take in part of that weight, and can read up to about a fifth higher than they would beside one of those three.", "The rest of the states lies in shells that aren't named, such as most elements' outer s, or in no orbital, as between the atoms. Most metals' empty p shells aren't projected on, so their neighbours' counts and shares take in part of that weight.", "The d shell of Np is wide enough to take in part of the neighbours' states, so its weight in the filled states and at the Fermi level can be too high.", "The remaining notes are on the crystal's structure and ground state.", "A partly filled 5f shell has several states in r²SCAN, and a calculation can end in one that is up to 0.1 eV per atom above the lowest, with another gap and another ranking of the magnetic orders.", "The ground state's moments on neptunium are the spins alone, without the orbital moments that spin–orbit coupling brings. The real moments on neptunium, and their order, may be quite different, or they may vanish.", "r²SCAN puts the filled 5f levels of neptunium too high and the empty ones too low, which can close a gap, and then makes its magnetic order unreliable.", "r²SCAN+rVV10 can give a metal moments that are too large, or that the real one lacks, and can choose the wrong order."], "caution": "The crystal's structure or ground state is in some doubt; see the notes after the results.", "values": {"filled_shells": {"K 3p": {"electrons_per_atom": 6.0, "centre_eV": -14.29, "lower_mark_eV": -14.4, "upper_mark_eV": -14.1}, "Np 6d": {"electrons_per_atom": 2.1, "centre_eV": null, "lower_mark_eV": null, "upper_mark_eV": -2.5}, "Np 5f": {"electrons_per_atom": 4.0, "centre_eV": -1.18, "lower_mark_eV": -2.7, "upper_mark_eV": -0.5}, "S 3p": {"electrons_per_atom": 4.6, "centre_eV": -3.1, "lower_mark_eV": -4.2, "upper_mark_eV": -2.2}}, "states_at_the_fermi_level_per_eV_per_atom": 0.19, "mean_states_per_eV_per_atom_in_ranges_from_the_fermi_level": {"−1.5 to 0 eV": 0.67, "−0.3 to 0 eV": 0.13, "0 to 0.3 eV": 0.24, "0 to 1.5 eV": 0.74}, "shares_at_the_fermi_level_percent": {"Np 5f": 77, "S 3p": 13, "Np 6d": 8, "the rest": 2}, "states_at_the_fermi_level_per_eV_per_atom_of_its_element": {"Np 6d": 0.057, "Np 5f": 0.52, "S 3p": 0.043}}, "structure": {"cell": {"a": 7.026, "b": 4.079, "c": 7.726, "beta": 107.71}, "sites": [["K", "1a", 0, 0, 0], ["Np", "1f", 0, 0.5, 0.5], ["Np", "1g", 0.5, 0, 0.5], ["S", "2m", 0.2246, 0, 0.6928], ["S", "2n", 0.2601, 0.5, 0.3023]], "relaxed_in": "r²SCAN+rVV10", "starting_structure": "a calculated one from the Alexandria database"}, "ground_state": {"method": "r²SCAN+rVV10", "program": "our DFT code", "energy_above_hull_meV_per_atom": 54, "magnetic_order": "ferromagnetic", "kind_of_order_is_decided_in_this_method": false}, "notes_on_the_results": {"notes": ["Part of Np 6d lies far down, among the s bands, which pull its lower mark down to −12.8 eV, and can pull its centre too, which comes out at −4.86 eV, so neither is given as a value.", "Within 1.5 eV of the Fermi level the density of states, per eV and atom and averaged over about 0.1 eV, is highest (1.80) at +1.35 eV. Within 1.5 eV of the Fermi level it is lowest (0.11) at −0.20 eV.", "The remaining notes are on the crystal's structure and ground state.", "The magnetic order is undecided, since the lowest states are too close to rank with confidence."]}, "run_times": {"this_property": ["Our DFT code, r²SCAN+rVV10 single point with density of states (7 atoms, 270 k-points, 1,440-point k-mesh for the density of states, spin-polarised): 3.7 min on 16 vCPUs (Intel Xeon)."]}}